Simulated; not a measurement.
{"formula": "SrCa3Au", "space_group": "Pm-3m", "property": "relaxed structure and formation energy", "method": {"name": "r²SCAN", "program": "dft", "known_error": "On alloys and other crystals with few anions or none in our tests, it missed measured formation enthalpies by 0.05 eV per atom and volumes by 1.5% on average. Its competing phases and elements may have used any of our builds. Put on one zero, their energies agreed within 0.13 meV per atom in nine of ten, but about one magnetic run in fifty ended in another state."}, "notes": ["A learned potential took the relaxation's first steps, and DFT finished it. No distortion of lower symmetry was looked for, except any that an order of spins or orbitals brings, so the crystal may be unstable against one.", "The values with spin–orbit coupling rest on a further run, with no atom moved and the spins started along c. All the others leave it out.", "The hull is built from a list of measured and predicted phases of these elements, in the same method. Most of those were relaxed by a learned potential and then loosely by DFT, which in a few left the potential's cell as it was.", "In our tests the cohesive energies of 22 transition metals missed by 0.4 eV per atom on average, and a compound carries its elements' errors in proportion.", "The states at the Fermi level are averaged over about 0.1 eV.", "The formation energy is relative to fcc Sr (ferromagnetic in r²SCAN, unlike the real metal; the moments lower that metal by about 8 meV per Sr atom), fcc Ca and fcc Au.", "r²SCAN can give a metal moments that are too large, or that the real one lacks, and can choose the wrong order."], "structure": {"cell": {"a": 5.855}, "sites": [["Sr", "1a", 0, 0, 0], ["Ca", "3c", 0, 0.5, 0.5], ["Au", "1b", 0.5, 0.5, 0.5]], "relaxed_in": "r²SCAN", "before_relaxation": {"source": "a calculated one from the Alexandria database", "space_group": "Pm-3m", "cell": {"a": 5.855}, "sites": [["Sr", "1a", 0, 0, 0], ["Ca", "3c", 0, 0.5, 0.5], ["Au", "1b", 0.5, 0.5, 0.5]]}}, "values": {"formation_energy_eV_per_atom": -0.366, "energy_above_hull_meV_per_atom": 38, "cohesive_energy_eV_per_atom": 2.66, "band_gap_eV": 0.0, "states_at_fermi_level_per_eV_per_atom": 0.55, "unenhanced_sommerfeld_coefficient_mJ_per_K2_per_mol_of_atoms": 1.29, "density_g_per_cm3": 3.35, "volume_Å3_per_atom": 40.14, "magnetic_order": "ferromagnetic", "kind_of_order_is_decided_in_this_method": true, "net_moment_μB_per_formula_unit": 0.04, "formation_energy_with_spin_orbit_eV_per_atom": -0.375, "band_gap_with_spin_orbit_eV": 0.0, "states_at_fermi_level_with_spin_orbit_per_eV_per_atom": 0.61, "dimensions_of_bonding": 3, "is_polar": false, "nearest_neighbours_Å": {"Ca–Au": 2.93, "Sr–Ca": 4.14}, "neighbours": {"Sr": "12 Ca at 4.14 Å [cuboctahedron]", "Ca": "2 Au at 2.93 Å (180° apart), 4 Sr at 4.14 Å and 8 Ca at 4.14 Å", "Au": "6 Ca at 2.93 Å [octahedron]"}, "lowest_mixture_of_other_formulas": [{"formula": "Ca5Au2", "space_group": "C2/c", "share_of_atoms": 0.7, "formation_energy_eV_per_atom": -0.573, "structure_is_from": "the Materials Project"}, {"formula": "Sr2Ca", "space_group": "P-3m1", "share_of_atoms": 0.3, "formation_energy_eV_per_atom": -0.01, "structure_is_from": "our own calculations"}], "energy_above_that_mixture_meV_per_atom": 38}, "notes_on_the_results": {"notes": ["Another structure of this formula, one from Alexandria in space group Cm, lies 4 meV per atom below the crystal, which counts as a tie, and its volume is about 7% smaller."]}, "run_times": {"relaxation_and_ground_state": ["The learned potential PET-MAD, first guess at the structure, which DFT may not use (5 atoms): 12 s on 4 vCPUs (Intel Xeon).", "r²SCAN single point, 6 runs: from 6 s (5 atoms, 256 k-points, light settings) to 47 s (10 atoms, 128 k-points, spin-polarised, light settings) on 4 vCPUs, summing to 2.0 min.", "r²SCAN relaxation, 2 runs (5 atoms, 4 steps): 13 s (500 k-points) and 25 s (256 k-points, spin-polarised) on 4 vCPUs (Intel Xeon).", "r²SCAN relaxation (5 atoms, 500 k-points, spin-polarised, 3 steps): 12 s on 16 vCPUs (AMD EPYC).", "r²SCAN single point with band energies (5 atoms, 500 k-points, bands at 72 k-points, spin-polarised): 39 s on 4 vCPUs (Intel Xeon).", "r²SCAN single point with density of states (5 atoms, 5×5×5 k-mesh, 10×10×10 k-mesh for the density of states, spin-polarised): 22 s on 4 vCPUs (AMD EPYC).", "r²SCAN+SOC single point with density of states (5 atoms, 5×5×5 k-mesh, 10×10×10 k-mesh for the density of states): 16 s on 16 vCPUs (AMD EPYC).", "Together these used 23 vCPU-minutes."]}}